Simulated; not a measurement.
{"material": "amorphous B₅₅H₄₅ at 1.846 g/cm³", "family": "covalent amorphous films", "design": {"base": "B", "second": "H", "second_percent": 45, "third": null, "third_percent": 0, "fourth": null, "fourth_percent": 0, "packing": 101}, "nominal_atomic_percent": {"B": 55.0, "H": 45.0}, "method": "One cell of this glass, which learned potentials quenched from the melt and DFT then relaxed. One cell's values scatter about the glass's. Springs hindered gas molecules from forming while it was hot, and where there is Si they also hinder any O from bonding to C or H. The density is an input. So fast a quench leaves far more dangling bonds than a real film has, and the composition may really crystallise or unmix. VASP then calculated the cells in r²SCAN+rVV10 at one k-point, without spin. A cell counts as relaxed if no force is over 0.15 eV/Å. A learned potential proposes how the ions follow a strain or a field, and directions in which it slides are pinned. That can leave one cell's modulus a fifth too high. The moduli are Voigt's averages, an upper bound. Neighbours are counted within 0.4 Å of the sum of their covalent radii but not across four-membered rings, and their means are over the atoms other than hydrogen. The mean bond length averages each kind of bond's median, and leaves out bonds to hydrogen. The formation energy is from the elements' crystals and molecules, whose runs had their own cutoff and k-meshes, with no correction. The electrons' responses are plain r²SCAN's. The spectrum is of independent electrons on a finer mesh, with the empty bands raised by HSE06's shift. The index is at 633 nm, from ε∞ in a finite field, with that spectrum's dispersion. A defect's absorption can pull a cell's index below √ε∞.", "check_against_measurements": {"summary": "Against measurements on deposited films, at their measured densities, this method's mean error, and its root-mean-square error in a change, were: Young's modulus 15% high and 31% (9 cases, and 4 with no value); index 31% high and 76% (10 cases, and 7 with no value); dielectric constant κ 4% low and 23% (13 cases, and 1 with no value). Over amorphous materials of all sorts, they were 1% high and 2% for 50 bond lengths, and 1% high and 13% for 53 coordination numbers. The index did no better than predicting no change. No formation energy or thermal conductivity was compared.", "properties": {"Young's modulus": {"bar": "missed, with an error in a change of 31%, against a bar of 22% and 143% for predicting no change", "least_change_taken_as_resolved": "37%"}, "dielectric constant κ": {"bar": "missed, with an error in a change of 23%, against a bar of 15% and 40% for predicting no change", "least_change_taken_as_resolved": "27%"}, "mean bond length": {"bar": "missed, with an error in a change of 2.7% among films, against a bar of 2% and 22% for predicting no change", "least_change_taken_as_resolved": "4%"}, "mean coordination number": {"bar": "missed, with an error in a change of 13% (15% among films), against a bar of 10% and 69% for predicting no change", "least_change_taken_as_resolved": "17%"}}, "failed": {"refractive index": "an error in a change of 76%, against a bar of 3.5% and 18% for predicting no change"}}, "atoms_in_the_cell": {"B": 82, "H": 66}, "density_g_per_cm3": 1.846, "youngs_modulus_gpa": 182.049, "mean_coordination": 6.317, "mean_bond_length_angstrom": 1.769, "formation_energy_ev_per_atom": 0.083, "pressure_gpa": 17.773, "bulk_modulus_gpa": 129.008, "shear_modulus_gpa": 71.967, "failures": [], "structure_from_the_learned_potential": {"cubic_cell_side_angstrom": 9.499, "positions_angstrom": {"B": [[6.674, 3.96, 7.376], [6.187, 8.884, 5.507], [2.818, 8.364, 8.57], [9.45, 4.599, 4.719], [2.104, 8.514, 6.939], [0.149, 1.788, 2.265], [2.762, 3.278, 7.993], [2.74, 2.802, 5.201], [5.415, 6.619, 3.85], [6.138, 1.334, 8.173], [2.939, 8.226, 4.225], [7.494, 7.174, 1.507], [1.163, 2.01, 5.388], [9.025, 1.799, 5.001], [8.695, 7.354, 0.36], [7.234, 2.697, 8.353], [0.666, 6.582, 0.952], [5.81, 7.162, 5.482], [1.057, 7.114, 6.557], [4.069, 7.084, 5.1], [1.054, 0.444, 7.061], [4.876, 3.074, 0.554], [3.415, 2.645, 9.395], [9.258, 5.711, 9.35], [6.501, 5.654, 1.447], [8.292, 8.231, 8.076], [0.675, 3.446, 2.063], [2.31, 3.832, 2.603], [4.613, 0.283, 5.915], [6.689, 7.727, 4.134], [2.005, 7.393, 0.248], [0.635, 1.097, 3.825], [7.046, 6.017, 4.171], [2.09, 6.916, 7.952], [0.78, 0.899, 8.679], [9.462, 3.234, 5.715], [0.17, 8.609, 6.463], [5.769, 7.018, 0.853], [3.195, 2.709, 3.52], [8.097, 7.183, 3.42], [8.905, 7.099, 6.86], [0.595, 8.237, 1.006], [9.091, 4.429, 3.105], [9.127, 9.171, 9.368], [8.286, 6.571, 8.323], [3.601, 2.74, 6.611], [6.12, 3.926, 9.124], [1.753, 9.245, 0.149], [2.789, 4.192, 4.185], [1.422, 5.834, 9.154], [1.797, 2.09, 2.685], [1.264, 4.837, 3.631], [5.293, 4.796, 7.826], [0.387, 5.925, 7.721], [8.537, 3.027, 2.455], [6.245, 2.211, 0.122], [5.147, 0.594, 4.258], [6.073, 5.157, 3.048], [1.477, 4.064, 5.299], [9.047, 0.233, 7.729], [3.944, 7.309, 3.204], [3.374, 1.666, 7.985], [4.037, 9.123, 3.095], [6.416, 2.351, 6.856], [6.37, 8.508, 1.311], [4.927, 6.16, 2.136], [7.307, 8.53, 2.706], [8.298, 3.286, 4.286], [4.865, 8.189, 6.401], [2.341, 1.465, 4.28], [3.341, 8.612, 5.819], [4.757, 8.128, 1.77], [4.691, 1.494, 9.201], [2.316, 0.38, 8.126], [4.85, 1.572, 7.004], [3.451, 0.3, 4.626], [3.844, 4.298, 7.217], [7.695, 5.721, 2.622], [8.463, 1.707, 3.467], [5.208, 3.577, 6.427], [4.079, 4.238, 8.969], [5.712, 9.444, 2.561]], "H": [[6.589, 9.205, 0.407], [4.072, 5.45, 1.769], [4.506, 0.494, 0.29], [5.581, 1.689, 4.191], [0.842, 6.199, 2.029], [3.634, 4.956, 4.381], [5.754, 4.053, 3.288], [7.447, 1.157, 3.429], [2.608, 2.472, 0.706], [2.843, 4.38, 1.724], [2.235, 1.406, 1.839], [1.737, 4.729, 6.214], [5.027, 7.881, 7.516], [6.971, 1.957, 5.921], [9.135, 3.348, 6.832], [6.822, 1.782, 1.036], [4.272, 2.49, 3.13], [7.471, 4.653, 6.877], [7.23, 6.111, 8.21], [7.178, 3.458, 4.588], [2.278, 0.272, 1.054], [1.61, 3.494, 7.976], [0.663, 9.417, 3.773], [4.859, 3.27, 1.705], [8.226, 0.975, 7.395], [2.977, 6.748, 2.824], [9.096, 5.561, 5.253], [3.382, 5.184, 6.633], [3.972, 8.305, 8.701], [0.652, 2.003, 9.049], [5.494, 6.957, 9.214], [8.383, 2.71, 8.596], [0.584, 8.586, 2.124], [3.399, 0.259, 2.331], [4.024, 8.382, 0.909], [5.411, 5.955, 7.761], [6.286, 6.451, 6.272], [6.696, 4.787, 0.473], [7.142, 8.445, 7.964], [0.413, 4.856, 7.26], [6.444, 0.213, 8.191], [1.802, 8.054, 3.99], [3.034, 6.294, 7.646], [8.778, 4.685, 0.15], [3.506, 6.162, 5.528], [2.899, 7.089, 0.942], [7.676, 3.187, 1.697], [7.139, 9.355, 5.998], [8.39, 1.09, 5.655], [0.784, 3.734, 0.93], [3.797, 5.181, 0.097], [8.192, 6.767, 6.007], [5.342, 3.907, 5.297], [9.227, 7.327, 3.72], [8.247, 9.219, 2.656], [8.796, 5.282, 2.186], [7.277, 5.363, 5.099], [8.375, 0.324, 0.495], [5.791, 1.019, 2.096], [1.398, 6.659, 5.539], [9.492, 1.133, 1.339], [1.447, 5.998, 3.509], [9.318, 8.823, 5.362], [2.007, 4.873, 9.409], [1.449, 1.474, 6.485], [6.258, 9.312, 4.259]]}}, "structure_relaxed_by_dft": {"cubic_cell_side_angstrom": 9.499, "positions_angstrom": {"B": [[6.751, 3.887, 7.352], [6.271, 9.147, 5.52], [3.023, 8.277, 8.529], [9.418, 4.589, 4.855], [2.199, 8.407, 6.929], [0.033, 1.883, 2.184], [2.767, 3.347, 7.967], [2.673, 2.725, 5.226], [5.092, 6.213, 3.944], [6.127, 1.316, 8.212], [2.912, 8.134, 4.233], [7.428, 7.236, 1.551], [1.131, 1.957, 5.418], [8.993, 1.762, 4.975], [8.588, 7.482, 0.347], [7.302, 2.612, 8.358], [0.612, 6.876, 1.061], [6.025, 7.494, 4.81], [1.116, 7.026, 6.614], [4.218, 7.156, 4.921], [1.103, 0.35, 7.097], [4.899, 3.18, 0.529], [3.427, 2.732, 9.389], [9.267, 5.821, 0.015], [6.506, 5.654, 1.51], [7.996, 8.116, 8.25], [0.603, 3.519, 2.05], [2.217, 3.835, 2.663], [4.665, 0.246, 5.907], [6.634, 8.803, 3.931], [1.994, 7.509, 0.203], [0.542, 1.09, 3.696], [6.798, 6.0, 4.375], [2.088, 6.83, 8.034], [0.758, 0.506, 8.846], [9.436, 3.169, 5.778], [0.484, 8.542, 6.289], [5.729, 6.97, 0.86], [3.114, 2.624, 3.508], [7.768, 7.463, 3.525], [8.911, 7.329, 6.94], [0.604, 8.604, 0.708], [9.109, 4.475, 3.232], [8.748, 9.187, 9.269], [8.328, 6.517, 8.336], [3.603, 2.726, 6.601], [6.204, 3.87, 9.045], [2.159, 9.239, 0.158], [2.707, 4.121, 4.235], [1.438, 5.882, 9.37], [1.697, 2.082, 2.663], [1.246, 4.878, 3.757], [5.378, 4.759, 7.754], [0.432, 5.944, 7.837], [8.485, 3.169, 2.465], [6.246, 2.238, 0.16], [5.153, 0.56, 4.245], [6.021, 5.072, 3.071], [1.439, 4.013, 5.405], [9.019, 9.379, 7.576], [3.801, 7.188, 3.117], [3.377, 1.719, 7.979], [3.894, 9.032, 3.052], [6.463, 2.261, 6.869], [6.237, 8.505, 1.224], [4.86, 6.059, 2.126], [7.358, 8.79, 2.436], [8.278, 3.299, 4.369], [5.084, 8.004, 6.229], [2.274, 1.372, 4.301], [3.456, 8.458, 5.849], [4.704, 8.031, 1.82], [4.689, 1.543, 9.245], [2.416, 0.336, 8.099], [4.847, 1.551, 6.99], [3.433, 0.197, 4.634], [3.896, 4.33, 7.135], [7.592, 5.894, 2.823], [8.416, 1.781, 3.443], [5.255, 3.477, 6.397], [4.051, 4.308, 8.881], [5.652, 9.401, 2.58]], "H": [[6.31, 9.135, 0.253], [4.066, 5.335, 1.686], [4.485, 0.572, 0.381], [5.566, 1.664, 4.169], [0.715, 6.731, 2.217], [3.601, 4.827, 4.399], [5.856, 3.925, 3.263], [7.382, 1.257, 3.319], [2.584, 2.627, 0.682], [2.783, 4.374, 1.792], [2.073, 1.481, 1.735], [1.725, 4.632, 6.336], [5.328, 7.511, 7.256], [7.002, 1.808, 5.936], [9.176, 3.208, 6.921], [6.829, 1.83, 1.093], [4.19, 2.417, 3.074], [7.593, 4.55, 6.863], [7.371, 5.869, 8.232], [7.158, 3.475, 4.657], [2.716, 0.272, 1.008], [1.605, 3.539, 7.997], [0.547, 9.411, 3.591], [4.857, 3.479, 1.663], [8.334, 0.75, 7.193], [2.872, 6.542, 2.786], [9.026, 5.564, 5.372], [3.491, 5.232, 6.488], [4.179, 8.11, 8.582], [0.652, 1.623, 9.214], [5.461, 6.785, 9.23], [8.457, 2.503, 8.579], [0.647, 9.023, 1.809], [3.224, 0.172, 2.351], [3.978, 8.333, 0.979], [5.569, 5.912, 7.614], [6.719, 6.728, 5.576], [6.747, 4.796, 0.59], [6.842, 8.184, 8.092], [0.43, 4.873, 7.38], [6.444, 0.205, 8.198], [1.767, 7.913, 4.086], [3.035, 6.172, 7.823], [8.725, 4.858, 0.411], [4.378, 5.881, 5.113], [2.725, 7.057, 1.042], [7.614, 3.396, 1.725], [7.026, 9.244, 6.431], [8.464, 0.951, 5.615], [0.73, 3.843, 0.927], [3.797, 5.291, 9.456], [8.197, 7.038, 6.054], [5.387, 3.795, 5.26], [8.824, 7.549, 4.055], [8.298, 9.425, 2.211], [8.806, 5.589, 2.633], [7.129, 5.197, 5.184], [8.064, 0.478, 0.287], [5.605, 0.999, 2.154], [1.487, 6.423, 5.68], [9.275, 1.299, 1.23], [1.39, 6.044, 3.661], [0.271, 8.778, 5.164], [2.047, 4.961, 0.204], [1.171, 1.534, 6.67], [7.331, 0.06, 4.72]]}}, "run_times": ["melt and quenches on learned NEPs in LAMMPS, and an anneal on PET-MAD-S 1.6, 6 runs (146 to 148 atoms): 7,671 to 8,318 s each on 4 vCPUs (AMD EPYC).", "r²SCAN+rVV10 relaxation in VASP, 5 runs (146 to 148 atoms): 354 to 1,175 s each on 16 vCPUs (AMD EPYC, Intel Xeon).", "r²SCAN response to a field in VASP, 3 runs (146 to 148 atoms): 510 to 654 s each on 16 vCPUs (AMD EPYC, Intel Xeon).", "r²SCAN+rVV10 force constants in VASP, 3 runs (146 to 148 atoms): 512 to 875 s each on 16 vCPUs (AMD EPYC).", "r²SCAN+rVV10 elastic constants in VASP, 5 runs (146 to 148 atoms): 602 to 822 s each on 16 vCPUs (AMD EPYC, Intel Xeon).", "HSE06 levels in VASP, 3 runs (146 to 148 atoms): 48 to 51 s each on 16 vCPUs (AMD EPYC, Intel Xeon).", "r²SCAN optical spectrum in VASP, 3 runs (146 to 148 atoms): 189 to 227 s each on 16 vCPUs (AMD EPYC, Intel Xeon)."]}